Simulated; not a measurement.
{"formula": "Mn3Ni", "space_group": "Fm-3m", "property": "optical response and colour of a metal", "method": {"name": "r²SCAN", "program": "dft", "known_error": "In our tests on 21 metals, its reflectance near 633 nm missed the measured one by 4 percentage points in the median, but by 19 to 28 in copper, TiN and AuAl₂, and in an earlier test by 38 in VN."}, "notes": ["The spectrum is that of independent particles, without local fields or spin–orbit coupling. The free electrons' damping isn't calculated, but taken as 0.1 eV. The transitions between bands are smeared by 0.1 eV, and their lifetimes, which would smooth peaks and dips, are left out.", "A reflectance is a flat surface's at normal incidence, and the colour is that of its mirror reflection in daylight. They and ε are means over polarisations. The film is free-standing and has that mean ε, and the sunlight is AM1.5G. The sphere is far smaller than the wavelength, and a value for a range is a mean over photon energy. The dip is the lowest clear local minimum from 390 to 750 nm, and its place is only rough.", "These are the figures of the magnetic order that is given, and can change much with that order. The plasma energy and colour can be far off if the moments are false.", "The lowest plasmon is taken as the first energy at which ε₁ rises through zero with an ε₂ under 2, or under 5 if that zero is sharp. The strongest peak of energy loss can lie far higher. Over 8 eV ε₁ often grazes zero, so the plasmon can be many eV wide, and another zero could have counted. Its energy hasn't been tested against measurement.", "The remaining notes are on the crystal's structure and ground state.", "r²SCAN can give a metal moments that are too large, or that the real one lacks, and can choose the wrong order.", "r²SCAN's large moments on Mn made several metals' volumes over 5% too large in our tests."], "caution": "The crystal's structure or ground state is in some doubt; see the notes after the results.", "values": {"unscreened_plasma_energy_of_free_electrons_eV": 5.14, "lowest_plasmon_eV": 14.5, "interband_onset_eV": null, "reflectance_percent": {"450 nm": 50, "550 nm": 47, "633 nm": 40, "650 nm": 39}, "permittivity_at_633_nm": {"ε1": 8.1, "ε2": 12}, "dip_in_reflectance": {"wavelength_nm": 730, "reflectance_percent": 36}, "interband_ε2": {"0.5 eV": 57, "0.75 eV": 43, "1 eV": 19, "1.25 eV": 8.5, "1.5 eV": 7.5, "2 eV": 13, "3 eV": 20, "5 eV": 7.0}, "colour_CIELAB": {"L*": 73, "a*": -2, "b*": -4, "C*": 4}, "sunlight_absorbed_by_an_opaque_piece_percent": 44, "daylight_through_a_10_nm_film_percent": 27, "absorption_of_a_small_sphere_in_water_um2_per_um3": {"400 to 700 nm": 12, "700 to 1350 nm": 9.8}, "mean_interband_ε2_from_800_to_2500_nm": 25}, "structure": {"cell": {"a": 5.967}, "sites": [["Mn", "4a", 0, 0, 0], ["Mn", "8c", 0.25, 0.25, 0.25], ["Ni", "4b", 0.5, 0.5, 0.5]], "relaxed_in": "r²SCAN", "starting_structure": "a calculated one from the Alexandria database"}, "ground_state": {"method": "r²SCAN", "program": "dft", "energy_above_hull_meV_per_atom": 28, "magnetic_order": "ferrimagnetic"}, "notes_on_the_results": {"notes": ["The mean ε₁ first rises through zero at 1.56 eV, but with an ε₂ of 8.5 that is too damped to count as a plasmon. The lowest zero that is sharp, or has little loss, is the plasmon at 14.50 eV.", "Up to 8 eV, the mean ε₂ of the transitions between bands has a local peak of 20 at 3.0 eV. It is already over 1 at 0.3 eV, the lowest energy that is looked at, so no onset is given. A clear window, in which it stays under 1 just above the plasmon, is looked for only where the plasmon lies under 5 eV.", "Between 0.5 and 5 eV, a small sphere of it in water absorbs with its most prominent peak at 1.48 eV, where its cross-section for each volume is 19 μm² per μm³ and ε is −2.8 + 8.2i. By 5 eV that cross-section has risen further, to 74. The sphere's plasmon needs ε₁ near −3.5 and a small ε₂.", "The remaining notes are on the crystal's structure and ground state.", "The crystal's relaxation moved far from the starting structure.", "The crystal's relaxation began in space group I4/mmm with 4 atoms in the primitive cell, and ended within 0.03 Å of the higher symmetry of space group Fm-3m.", "Another structure of this formula, one built by analogy with a form of Mn₃Fe, in space group P4/mmm, lies 21 meV per atom below the crystal."]}, "run_times": {"this_property": ["r²SCAN single point with independent-particle optics (4 atoms, 16×16×16 k-mesh, 73 bands, k·p interpolation between the k-points, spin-polarised): 83 s on 4 vCPUs (AMD EPYC)."]}}